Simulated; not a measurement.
{"formula": "Sc4Co2Rh", "space_group": "R-3m", "property": "magnetocrystalline anisotropy and orbital moments", "method": {"name": "r²SCAN with spin–orbit coupling, in the projected form, by second variation, summed by tetrahedra", "program": "dft", "known_error": "On 20 ferromagnetic metals in our tests, given their measured structures and orders, it had the measured easy direction for 16 and the anisotropy constant within a factor of two for 10, but another order can reverse its sign. r²SCAN has no unique form for spins that can tilt. On 60 random magnets with small cells, in the DFT code but with smearing, older PAW data and coarser k-meshes, the spin–orbit part in its multicollinear form, which we trust less, differed from the projected form's by a median of 21%, and had the other sign for 6. In the projected form, second variation came within 10% of self-consistent runs for 56 of the 58 of those that had both."}, "notes": ["The anisotropy is for 0 K, and includes the dipolar energy. We haven't tested the orbital moments against measurements.", "An element's sites are numbered as they come in the structure.", "The remaining notes are on the crystal's structure and ground state.", "r²SCAN puts the magnetic metals Cr, Fe and Co too low in energy beside many of their compounds, so one that has been made can seem unstable, most of all where that element is among its competing phases."], "caution": "The crystal's structure or ground state is in some doubt; see the notes after the results.", "values": {"anisotropy_constant_MJ_per_m3": 0.091, "anisotropy_energy_meV_per_magnetic_atom": 0.035, "easy_axis": "a", "hard_axis": "[0.50 1 −0.11]", "direction_is_clear_of_the_k_point_error": true, "orbital_moments_μB": {"spins along a": {"Sc1": -0.003, "Sc2": 0.002, "Co": 0.04, "Rh": 0.006}, "spins along [0.50 1 0.28]": {"Sc1": 0.003, "Sc2": -0.003, "Co": 0.041, "Rh": 0.006}}}, "structure": {"cell": {"a": 4.44, "c": 21.595}, "sites": [["Sc", "6c", 0, 0, 0.1274], ["Sc", "6c", 0, 0, 0.3789], ["Co", "6c", 0, 0, 0.2531], ["Rh", "3a", 0, 0, 0]], "relaxed_in": "r²SCAN", "starting_structure": "a calculated one from the Alexandria database"}, "ground_state": {"method": "r²SCAN", "program": "dft", "energy_above_hull_meV_per_atom": 110, "magnetic_order": "antiferromagnetic"}, "notes_on_the_results": {"notes": ["In the calculated order, spins are opposed in 2/3 of the Co–Co pairs at 4.31 Å and in 2/3 at 4.44 Å. The real crystal's pattern can be another.", "Spin–orbit coupling is added to the collinear state by second variation. In r²SCAN the spin moments within atomic spheres are Co ±0.96, Rh ±0.12 μB.", "The easiest direction is a. Spins along [0.50 1 0.28] cost 0.035 meV per magnetic atom more, and along [0.50 1 −0.11], the hardest, 0.531. The barrier between the first two is K = 0.091 MJ/m³, to within about 0.013 from the k-points and how they are summed. The order has less symmetry than the crystal, and this is for the domain whose spins are reversed by the shortest step along [110] and kept by that along a.", "In meV per magnetic atom, the energy along [0.50 1 0.28] less that along a is made of +0.0268 from spin–orbit coupling in second variation with smearing, +0.0080 from removing the smearing and +0.0000 from the dipolar fields between the atoms (without a sample's shape). Half the change in each element's spin–orbit energy is Sc +0.0030, Co +0.0068, Rh +0.0170. That splits what two elements cause together equally between them, and would add up to the first part if second order were exact.", "Orbital moments are means over a site's atoms, projected on orthogonalised (Löwdin) atomic orbitals, in second variation, and positive where parallel to the atom's spin.", "The dipolar part is summed over the spin density of the run without spin–orbit coupling. It leaves out each atom's field on itself, taking an atom to be all the points that lie nearest to it.", "In its projected form, r²SCAN sees the spin density only along the direction that is being tested, so a tilt of the spins away from that direction has no exchange field.", "The finest k-mesh has 1,200 points. The directions' energies are summed on it by tetrahedra, which have no smearing but converge more slowly with the k-mesh. The density, the spin and orbital moments and the elements' shares have a Gaussian smearing of 0.1 eV. The PAW data and the cutoff, of 561 eV, are the defaults of the DFT code.", "The remaining notes are on the crystal's structure and ground state.", "Only some starts reach its moments, and DFT often gives such a metal moments that the real one lacks, so this one's may not be real.", "In its magnetic order, a distortion strains the crystal by up to 0.5%, which is averaged out in the structure that is given."]}, "run_times": {"this_property": ["r²SCAN single point (14 atoms, 150 k-points, spin-polarised): 28 s on 8 vCPUs (Intel Xeon).", "NumPy and SciPy, dipolar sum over the spin density: 3 s on 8 vCPUs (Intel Xeon).", "r²SCAN single point with force-theorem magnetic anisotropy, continued from the converged state (14 atoms, 150 k-points, 1,200-point k-mesh for the non-self-consistent bands, spin-polarised): 5.4 min on 8 vCPUs (Intel Xeon).", "Together these used 47 vCPU-minutes."]}}